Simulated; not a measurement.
{"formula": "Sr3Y3ScTe8", "space_group": "R-3m", "property": "Bader charges", "method": {"name": "r²SCAN+rVV10, with Bader's analysis of the density", "program": "our DFT code", "known_error": "In our tests on over 100 crystals, our DFT code's and VASP's mean charges of an element differed by 0.01 e in the median, and by about 0.3 e at most, in perchlorates, where our DFT code's match a calculation with all the electrons."}, "notes": ["Sites are numbered by element in the order of the structure's list, and are given only where an element's atoms differ by 0.05 e or more.", "A Bader charge is not an oxidation state: in a salt it's usually smaller, and in an alloy it also counts how the atoms share the space.", "Our own script averages the atoms' charges, and gives any maximum of the density on a bond between two like atoms of a non-metal or metalloid to those atoms.", "Electrons between the atoms, as in an electride, count as an atom's unless the density has a maximum there.", "The values leave out spin–orbit coupling."], "structure": {"cell": {"a": 8.789, "c": 22.682}, "sites": [["Sr", "9d", 0.5, 0, 0.5], ["Y", "9e", 0.5, 0, 0], ["Sc", "3a", 0, 0, 0], ["Te", "6c", 0, 0, 0.2559], ["Te", "18h", 0.1639, 0.8361, 0.0752]], "relaxed_in": "r²SCAN+rVV10", "starting_structure": "a calculated one from the Alexandria database"}, "values": {"mean_charges_e": {"Sr": 1.43, "Y": 1.78, "Sc": 1.67, "Te": -1.41}, "charges_of_unlike_sites_e": {"Te1": -1.5, "Te2": -1.38}, "mean_basin_volumes_Å3": {"Sr": 20.1, "Y": 16.9, "Sc": 12.8, "Te": 47.4}}, "ground_state": {"method": "r²SCAN+rVV10", "program": "our DFT code", "energy_above_hull_meV_per_atom": 42, "magnetic_order": "none"}, "notes_on_the_results": {"notes": ["The remaining notes are on the crystal's structure and ground state.", "The ground state's Fermi level lies about 0.8 eV above a gap of about 1.1 eV, with 2 electrons between them for every 15 atoms."]}, "run_times": {"this_property": ["Our DFT code, r²SCAN+rVV10 single point with Bader charges (15 atoms, 6×6×6 k-mesh): 44 s on 16 vCPUs (Intel Xeon)."]}}